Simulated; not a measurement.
{"material": "amorphous Ta₀.₉Hf₀.₁O₂.₄₅ on Si₃Ge", "family": "amorphous insulators on silicon, germanium and other cubic channels", "design": {"channel": "Si3Ge", "host": "Ta", "guest": "Hf", "share": 0.1, "nitrogen": 0}, "what": "one cell of amorphous Ta₀.₉Hf₀.₁O₂.₄₅", "formula": "Hf3Ta26O71", "method": "Quenched from the melt with the learned potential PET-MAD, which also gave the vibrations, and relaxed with its cell in r²SCAN (our DFT code). The gap with vibrations is from one snapshot, so its difference from the gap at rest is noisy. A gap is at Γ. It passes over one filled level for every 20 anions, and up to as many empty ones that are spread over fewer than ten atoms. The optical permittivity is from r²SCAN in VASP.", "check_against_measurements": {"summary": "This method failed its check, against internal photoemission from one group on 12 channels and photoemission from seven groups on silicon. Between channels, a change in the insulator's conduction edge over the channel's valence edge was 0.68 eV off (root mean square), where 0.5 was allowed and predicting no change gives 0.70. A change of insulator was 0.69 eV off for electrons, against 0.64, and 0.87 for holes, against 0.92. Without silica, both were about twice as far off as predicting no change. Against internal photoemission, the conduction edges of insulators other than silica lay 0.5 eV too low on silicon, on average, and 0.5 eV too high on germanium. Barriers for holes were 0.7 eV too high on average, and Al₂O₃'s and HfO₂'s on silicon 0.9 to 2.3 eV too high. Nine of the alloy channels weren't compared, SiGe among them. The channel's gap, which the barrier for electrons subtracts, is unchecked, as are the density, the permittivity and the bonds.", "properties": {}}, "caveats": ["By our own rule, a cell is partly crystallised if its cations' strongest Bragg peak is over half a perfect crystal's. Glassy ones have 0.15 to 0.4 of it, and some lie between.", "The hybrid's gaps of these glasses can miss those of real films by about 2 eV either way. Silica's is 9.9 eV against a measured 8.9 (Afanas'ev and Stesmans, 2000)."], "quench_ps": 13.8, "partly_crystallised": false, "density_g_cm3": 6.762, "optical_permittivity_zz": 3.767, "gap_ev": {"r2scan": 3.937, "hse06": 5.024, "dielectric_dependent_pbe0": 5.936, "dielectric_dependent_pbe0_with_vibrations": 5.809}, "cations": {"Hf": {"anions_around": 6.0, "median_bond_angstrom": 2.095}, "Ta": {"anions_around": 5.731, "median_bond_angstrom": 1.957}}, "largest_force_left_ev_angstrom": 0.05, "structure_from_learned_potential": {"lattice_angstrom": [[11.665, 0.0, 0.0], [0.0, 11.665, 0.0], [0.0, 0.0, 11.665]], "sites_fractional": [["O", 0.0096, 0.3972, 0.6557], ["Ta", 0.2553, 0.1693, 0.3659], ["Ta", 0.285, 0.9739, 0.6414], ["Ta", 0.932, 0.5753, 0.1004], ["O", 0.9091, 0.9833, 0.1286], ["O", 0.4448, 0.228, 0.9341], ["O", 0.0335, 0.4048, 0.8646], ["Ta", 0.4911, 0.1923, 0.5255], ["Ta", 0.3502, 0.2168, 0.0707], ["O", 0.7915, 0.7179, 0.5194], ["O", 0.1103, 0.0694, 0.3926], ["O", 0.5476, 0.0766, 0.6368], ["Ta", 0.8208, 0.1922, 0.8359], ["Ta", 0.839, 0.1504, 0.1044], ["O", 0.691, 0.2254, 0.1027], ["O", 0.9071, 0.9525, 0.4836], ["O", 0.7271, 0.5378, 0.8141], ["O", 0.8238, 0.3292, 0.7499], ["Ta", 0.7444, 0.6571, 0.931], ["O", 0.7944, 0.0663, 0.9608], ["Ta", 0.6168, 0.1805, 0.2452], ["Hf", 0.0571, 0.8847, 0.0728], ["O", 0.8179, 0.1997, 0.2726], ["O", 0.0412, 0.4503, 0.0787], ["O", 0.401, 0.3779, 0.1112], ["O", 0.2459, 0.218, 0.2184], ["O", 0.9015, 0.5688, 0.9283], ["O", 0.3289, 0.1054, 0.5637], ["O", 0.7831, 0.7546, 0.8003], ["Ta", 0.4332, 0.714, 0.9968], ["O", 0.3873, 0.0336, 0.8019], ["O", 0.2307, 0.5317, 0.2464], ["Ta", 0.5314, 0.7584, 0.301], ["O", 0.6607, 0.182, 0.816], ["O", 0.2007, 0.9352, 0.7861], ["O", 0.7682, 0.8313, 0.0028], ["O", 0.4139, 0.8851, 0.6209], ["Ta", 0.2371, 0.8822, 0.3524], ["O", 0.8215, 0.8317, 0.2985], ["O", 0.8382, 0.4385, 0.1644], ["O", 0.0938, 0.0538, 0.6558], ["O", 0.6408, 0.3361, 0.2991], ["Ta", 0.052, 0.3095, 0.9947], ["O", 0.5839, 0.6698, 0.9489], ["O", 0.4734, 0.1731, 0.1836], ["O", 0.1127, 0.5036, 0.4748], ["Ta", 0.3014, 0.9262, 0.9422], ["O", 0.0136, 0.1781, 0.8633], ["O", 0.5939, 0.7477, 0.6723], ["Hf", 0.7203, 0.6312, 0.658], ["O", 0.3732, 0.7941, 0.3352], ["O", 0.2061, 0.9041, 0.5171], ["O", 0.617, 0.8221, 0.1797], ["O", 0.8767, 0.05, 0.7563], ["O", 0.9445, 0.2081, 0.5255], ["O", 0.9891, 0.7284, 0.0883], ["O", 0.1699, 0.2665, 0.479], ["O", 0.775, 0.6293, 0.0902], ["O", 0.977, 0.5924, 0.2661], ["Ta", 0.7651, 0.8891, 0.1604], ["O", 0.6204, 0.9423, 0.8201], ["O", 0.5691, 0.3307, 0.5143], ["O", 0.6107, 0.5364, 0.5713], ["O", 0.448, 0.2601, 0.6885], ["O", 0.5848, 0.1283, 0.4036], ["Ta", 0.0416, 0.3541, 0.5099], ["Ta", 0.7693, 0.8565, 0.4585], ["Ta", 0.0545, 0.0241, 0.8266], ["O", 0.3381, 0.5907, 0.0322], ["O", 0.7153, 0.9286, 0.5986], ["Ta", 0.1146, 0.5883, 0.3416], ["O", 0.9633, 0.3708, 0.3671], ["O", 0.479, 0.6518, 0.1734], ["Ta", 0.3816, 0.5143, 0.1855], ["O", 0.1454, 0.8971, 0.2225], ["Ta", 0.4969, 0.1599, 0.7963], ["O", 0.4558, 0.4778, 0.3268], ["O", 0.4037, 0.8553, 0.0665], ["Ta", 0.9061, 0.4669, 0.7807], ["O", 0.7023, 0.0328, 0.193], ["O", 0.2077, 0.274, 0.0003], ["Ta", 0.5728, 0.9048, 0.6727], ["O", 0.9922, 0.2074, 0.115], ["O", 0.5978, 0.6347, 0.3679], ["O", 0.3877, 0.2473, 0.409], ["O", 0.8577, 0.2742, 0.973], ["O", 0.334, 0.0605, 0.0348], ["O", 0.9693, 0.9018, 0.8928], ["Ta", 0.0118, 0.067, 0.5163], ["O", 0.134, 0.0212, 0.9691], ["O", 0.3811, 0.7929, 0.8653], ["O", 0.3219, 0.0209, 0.3409], ["Ta", 0.5962, 0.4694, 0.4267], ["Ta", 0.8173, 0.3647, 0.2977], ["Hf", 0.7926, 0.9214, 0.8533], ["O", 0.152, 0.7328, 0.3838], ["O", 0.1957, 0.8199, 0.9974], ["O", 0.6132, 0.8614, 0.4053], ["O", 0.8893, 0.5782, 0.6702], ["O", 0.7591, 0.4705, 0.4089]]}, "structure_after_r2scan": {"lattice_angstrom": [[11.803, 0.307, 0.085], [0.307, 11.724, -0.368], [0.085, -0.368, 11.335]], "sites_fractional": [["O", 0.0263, 0.4026, 0.6624], ["Ta", 0.2552, 0.1534, 0.3729], ["Ta", 0.2988, 0.9825, 0.6457], ["Ta", 0.9165, 0.5843, 0.1197], ["O", 0.8996, 0.976, 0.1247], ["O", 0.4499, 0.2031, 0.9361], ["O", 0.0229, 0.4014, 0.8742], ["Ta", 0.4924, 0.1935, 0.5221], ["Ta", 0.3416, 0.2045, 0.072], ["O", 0.8017, 0.7161, 0.5101], ["O", 0.1134, 0.0653, 0.4208], ["O", 0.5695, 0.0697, 0.6051], ["Ta", 0.837, 0.2026, 0.8238], ["Ta", 0.8402, 0.1419, 0.0941], ["O", 0.6893, 0.2139, 0.0842], ["O", 0.9079, 0.9566, 0.4861], ["O", 0.7335, 0.5496, 0.804], ["O", 0.8322, 0.3376, 0.7404], ["Ta", 0.7496, 0.6785, 0.9272], ["O", 0.8239, 0.0663, 0.932], ["Ta", 0.6144, 0.1869, 0.2328], ["Hf", 0.0515, 0.877, 0.1008], ["O", 0.8089, 0.2098, 0.2632], ["O", 0.0195, 0.4504, 0.097], ["O", 0.3878, 0.3672, 0.1203], ["O", 0.2435, 0.1937, 0.2198], ["O", 0.8909, 0.5748, 0.9386], ["O", 0.3338, 0.1079, 0.5613], ["O", 0.7896, 0.7529, 0.7841], ["Ta", 0.4393, 0.7042, 0.0072], ["O", 0.4244, 0.0154, 0.7628], ["O", 0.2262, 0.5414, 0.2323], ["Ta", 0.5376, 0.7551, 0.3127], ["O", 0.6795, 0.1941, 0.8075], ["O", 0.2227, 0.9464, 0.7999], ["O", 0.7616, 0.8505, 0.9765], ["O", 0.4182, 0.8791, 0.59], ["Ta", 0.2429, 0.8686, 0.3681], ["O", 0.8144, 0.8413, 0.298], ["O", 0.8092, 0.473, 0.1815], ["O", 0.1172, 0.0558, 0.6629], ["O", 0.63, 0.3474, 0.2889], ["Ta", 0.0442, 0.308, 0.0007], ["O", 0.5908, 0.6793, 0.9508], ["O", 0.4723, 0.1663, 0.1742], ["O", 0.112, 0.5022, 0.4702], ["Ta", 0.2825, 0.8992, 0.9615], ["O", 0.02, 0.1759, 0.8671], ["O", 0.5993, 0.7618, 0.6832], ["Hf", 0.7234, 0.6344, 0.6465], ["O", 0.3795, 0.7754, 0.3521], ["O", 0.2136, 0.8954, 0.5303], ["O", 0.6067, 0.8322, 0.1909], ["O", 0.9003, 0.0718, 0.7158], ["O", 0.9498, 0.2187, 0.5277], ["O", 0.9865, 0.7263, 0.1016], ["O", 0.1708, 0.273, 0.4731], ["O", 0.7737, 0.683, 0.1007], ["O", 0.9659, 0.6066, 0.2839], ["Ta", 0.7549, 0.8801, 0.151], ["O", 0.6207, 0.9802, 0.8155], ["O", 0.5465, 0.341, 0.5156], ["O", 0.5883, 0.5559, 0.5778], ["O", 0.4649, 0.2446, 0.6954], ["O", 0.5968, 0.1402, 0.3928], ["Ta", 0.04, 0.3596, 0.5063], ["Ta", 0.7759, 0.8591, 0.4666], ["Ta", 0.0618, 0.0182, 0.8252], ["O", 0.3567, 0.5751, 0.0211], ["O", 0.7365, 0.9197, 0.63], ["Ta", 0.1103, 0.5906, 0.3432], ["O", 0.9514, 0.3769, 0.365], ["O", 0.4821, 0.6484, 0.1747], ["Ta", 0.3792, 0.514, 0.1834], ["O", 0.1415, 0.8891, 0.2413], ["Ta", 0.5264, 0.1452, 0.7992], ["O", 0.4427, 0.4929, 0.3357], ["O", 0.3818, 0.8413, 0.0889], ["Ta", 0.9054, 0.4733, 0.7782], ["O", 0.6976, 0.0316, 0.1801], ["O", 0.2019, 0.2723, 0.006], ["Ta", 0.5612, 0.9136, 0.6643], ["O", 0.9869, 0.2016, 0.1143], ["O", 0.6109, 0.6279, 0.36], ["O", 0.3864, 0.2326, 0.4024], ["O", 0.8578, 0.2794, 0.975], ["O", 0.3197, 0.051, 0.0224], ["O", 0.9699, 0.8953, 0.8234], ["Ta", 0.0027, 0.0707, 0.5409], ["O", 0.1101, 0.9956, 0.9847], ["O", 0.3796, 0.7832, 0.8749], ["O", 0.3228, 0.0014, 0.3424], ["Ta", 0.5786, 0.4729, 0.4348], ["Ta", 0.8049, 0.374, 0.3007], ["Hf", 0.7963, 0.9276, 0.807], ["O", 0.1513, 0.7296, 0.3957], ["O", 0.1805, 0.7955, 0.0053], ["O", 0.6136, 0.8573, 0.4366], ["O", 0.8903, 0.5687, 0.6544], ["O", 0.7449, 0.455, 0.4383]]}, "run_times": ["r²SCAN and HSE06 on the channel's crystal in our DFT code (8 atoms): 120 s on 16 vCPUs (Intel Xeon).", "melt, quench and vibrations of the glass with PET-MAD, 6 runs (100 atoms): 1,590 to 1,985 s each on 4 vCPUs (AMD EPYC).", "r²SCAN relaxation of the glass in our DFT code, 6 runs (100 atoms): 165 to 435 s each on 16 vCPUs (AMD EPYC, Intel Xeon).", "levels of the glass in our DFT code, once with HSE06 and twice with dielectric-dependent PBE0, 6 runs (100 atoms): 236 to 501 s each on 16 vCPUs (AMD EPYC).", "melt and quench of the insulator on the channel with PET-MAD, 10 runs (211 atoms): 512 to 1,858 s each on 16 vCPUs (AMD EPYC, Intel Xeon).", "r²SCAN relaxation of the stack in our DFT code, 10 runs (211 atoms): 133 to 450 s each on 16 vCPUs (AMD EPYC, Intel Xeon)."]}